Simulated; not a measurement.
{"formula": "LiScUSe4", "space_group": "Imma", "property": "orbital make-up of the electronic states", "method": {"name": "r²SCAN+rVV10, with Löwdin's projections of the states", "program": "our DFT code", "known_error": "In our tests on 61 crystals, our DFT code and VASP agreed within 0.05 eV on a centre and 1 point on a share nine times in ten, but another choice of orbitals often changes a share by 10 to 60% of itself, and typically moves a centre by 0.1 eV, or by 0.3 for an early metal's d and 0.7 for a metal's p."}, "notes": ["Our DFT code projects the states on free atoms' orbitals, made orthogonal by Löwdin's method, and our own script averages over energy, so counts and shares are approximate.", "The remaining notes are on the crystal's structure and ground state.", "A partly filled 5f shell has several states in r²SCAN, and a calculation can end in one that is up to 0.1 eV per atom above the lowest, with another gap and another ranking of the magnetic orders.", "The ground state's moments on uranium are the spins alone, without the orbital moments that spin–orbit coupling brings. The real moments on uranium, and their order, may be quite different, or they may vanish.", "r²SCAN puts the filled 5f levels of uranium too high and the empty ones too low, so the real gap may be much wider than r²SCAN's.", "The ground state's band edges weren't searched for again with spin–orbit coupling, so its gap with that may be too wide. The ground state's two gaps alone don't show whether spin–orbit coupling has inverted the bands.", "With spin–orbit coupling a gap in r²SCAN+rVV10 is usually too narrow, unless the bands are inverted, so it needn't be nearer the real one than the gap without.", "r²SCAN+rVV10 can choose the wrong magnetic order, or give one to a crystal that really has none."], "values": {"filled_shells": null, "shares_of_the_band_edges_percent": null}, "structure": {"cell": {"a": 7.827, "b": 8.403, "c": 11.197}, "sites": [["Li", "4e", 0, 0.25, 0.6398], ["Sc", "4c", 0.25, 0.25, 0.25], ["U", "4a", 0, 0, 0], ["Se", "8h", 0, 0.0255, 0.2507], ["Se", "8i", 0.245, 0.25, 0.0073]], "relaxed_in": "r²SCAN+rVV10", "starting_structure": "a calculated one from the Alexandria database"}, "ground_state": {"method": "r²SCAN+rVV10", "program": "our DFT code", "energy_above_hull_meV_per_atom": 34, "magnetic_order": "antiferromagnetic"}, "notes_on_the_results": {"notes": ["A run for this analysis departs from the ground state's: the gap between the same k-points is 0.14 eV in place of 0.54. So one of the two isn't converged, or they are in different states. For that reason its figures, which follow, don't count as the crystal's values. Filled states per atom, of the shells that this analysis covers, with their centre, and in brackets their mean energies around the 10% and the 90% mark: Sc 3d, 1.6 electrons at −3.14 eV (−8.60 to −2.12); U 6d, 2.3 electrons at −4.76 eV (−13.13 to −2.43); U 5f, 2.9 electrons at −1.25 eV (−2.69 to −0.42); Se 4p, 4.6 electrons at −3.01 eV (−4.31 to −1.89). Energies are from the valence-band top, and states are counted down to −12 eV, or −17 for Sc 3d, U 6d and Se 4p. A shell may have gaps between its marks, and a little weight in a distant band can pull either one far out. The d shells of Sc and U are wide enough to take in part of their neighbours' states, so their counts can be too high. In reality the 5f states of U are much changed by spin–orbit coupling and by correlation, which are left out, so their figures are only a rough guide.", "A run for this analysis departs from the ground state's: the gap between the same k-points is 0.14 eV in place of 0.54. So one of the two isn't converged, or they are in different states. For that reason its figures, which follow, don't count as the crystal's values. States within 0.3 eV of the valence-band top: 68% U 5f, 18% Se 4p, 8% Sc 3d and 3% U 6d. The highest filled state itself is 67% U 5f, 24% Se 4p and 7% Sc 3d. The d shells of Sc and U are wide enough to take in part of their neighbours' states, so their shares can be too high. States within 0.3 eV of the conduction-band bottom: 73% U 5f, 11% Sc 3d, 11% Se 4p and 4% U 6d. The lowest empty state itself is 78% U 5f, 12% Sc 3d and 7% Se 4p. The analysis covers only Sc 3d, U 6d, U 5f and Se 4p, so any other shell, such as the s of Li, Sc and U, counts among the other orbitals, however large its part. In reality the 5f states of U are much changed by spin–orbit coupling and by correlation, which are left out, so their figures are only a rough guide."]}, "run_times": {"this_property": ["Our DFT code, r²SCAN+rVV10 single point with density of states, 2 runs (28 atoms, 320-point k-mesh for the density of states, spin-polarised): 12 min (48 k-points) and 24 min (144 k-points) on 16 vCPUs (Intel Xeon)."]}}